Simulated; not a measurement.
{"formula": "YPS4", "space_group": "I4_1/acd", "property": "point defect", "of": {"defect": "Hf on Y's site", "site": ["Y", "8a", 0, 0.25, 0.375]}, "method": {"name": "r²SCAN supercell at one k-point, searched from several starting structures in PBEsol, corrected for its size, and set against HSE06's band edges", "program": "VASP 6.6.1, with our DFT code for the band edges and the permittivity, and pydefect 0.10.1 for the correction"}, "notes": ["Charges from +1 to −1 were calculated, in a supercell of 48 atoms whose images lie 10.7 Å apart. There, at one mean-value k-point, away from Γ, VASP relaxed twelve defect structures with PBEsol, and then, with r²SCAN, the best at each charge that the defect held. A relaxation stops, often at its first step in the second functional, once it is predicted to gain under 4 meV more in the first or 8 meV in the second, and that gain is counted. One that runs out of steps may have up to 50 meV left. The size correction (after Kumagai and Oba) uses a static permittivity of 10.3 to 11.8 by axis. Of two sites it is on the one that is lowest at a charge of +1, by 0.22 eV in PBEsol. Its other charges were started only there, and on another site its levels may differ.", "Where Hf has a partly filled d or f shell, its levels are less sure, since r²SCAN misplaces such a shell.", "Each charge's spin was chosen at a k-point that splits degenerate levels, and in PBEsol unless another came close there, so a higher one may be the true one. Only the nearest neighbours are listed, so longer bonds may be left out. HSE06 often makes so wide a gap too narrow, by a few tenths of an eV or, in the widest, by over 2 eV, so levels may lie further from one edge or both than is given, and one just inside the true gap may be missed. The edges' error also passes into the formation energies of charged states, and of those with a shallow or localised carrier.", "Spin–orbit coupling is left out, though it is strong in the 5d shell of Hf, so any level or spin that involves that shell is less sure.", "The remaining notes are on the crystal's structure and ground state.", "The gap in r²SCAN is typically 20 to 30% too narrow, by our tests."], "caution": "Some of these results are doubtful; see the notes after them.", "values": {"host_band_gap_eV": 3.21, "stable_charges": [1, -1], "further_charges_may_be_stable": true, "transition_levels": [{"charges": "+1/-1", "above_valence_band_eV": 2.4, "below_conduction_band_eV": 0.81}], "formation_energy_with_fermi_level_at_valence_band_top_eV": {"+1": -0.44, "-1": 4.35}, "formation_energy_with_fermi_level_in_mid_gap_eV": 1.16, "growth_for_these_energies": {"favours_the_defect": "most", "chemical_potentials_from_elements_at_0_K_eV": {"Hf": -5.41, "Y": -6.44}, "in_equilibrium_with": ["solid HfS₂ from the Materials Project", "solid HfP₂S₆ from the Materials Project"]}}, "structure": {"origin_choice": 2, "cell": {"a": 10.74, "c": 19.095}, "sites": [["Y", "8a", 0, 0.25, 0.375], ["Y", "8b", 0, 0.25, 0.125], ["P", "16e", 0.0377, 0, 0.25], ["S", "32g", 0.0661, 0.0043, 0.8391], ["S", "32g", 0.0882, 0.1133, 0.0034]], "relaxed_in": "r²SCAN", "starting_structure": "a measured one from the Crystallography Open Database"}, "ground_state": {"method": "r²SCAN", "program": "our DFT code", "energy_above_hull_meV_per_atom": 0, "magnetic_order": "none"}, "notes_on_the_results": {"notes": ["Aligned by the mean electrostatic potential, HSE06's valence-band top lies 0.41 eV below r²SCAN's, and its conduction-band bottom 0.23 eV above r²SCAN's, whose gap is 2.57 eV with the supercell's settings. Unless it is said below, a deep level stays put while those edges move, so its depth changes by that edge's shift.", "The level (+1/−1) is where those two charges cross, but the charge 0 may be stable between them, since the search for a trapped electron found only one that has at most a quarter of its orbital on any one atom, and whose depth this method can't give. Such a carrier can still be a small polaron that one atom shares with its neighbours. By r²SCAN or r²SCAN+rVV10, with the self-interaction taken out, most that we examined had over two thirds of their orbital on seven atoms. The charge of −1 may not be stable at all, since the state at a charge of 0 may lie lower.", "At a charge of +1, it has 8 S at 2.63 to 2.87 Å, where Y had 8 S at 2.82 to 3.01 Å. At a charge of −1, it has 7 S at 2.36 to 2.89 Å, where Y had 8 S at 2.82 to 3.01 Å (of which 1 S is now 4.02 Å away), and lies 0.4 Å off the site.", "These further numbers aren't settled. A state at a charge of 0 isn't counted, since a carrier might trap itself more deeply. If it is counted, then by r²SCAN's own states, at +1, 0 and −1, the metastable (+1/0) lies 0.72 eV below the conduction-band bottom. At a charge of 0 the search for a trapped electron found one that is bound by 0.78 eV, but only 22% of it lies on its leading atom. The distortion that traps the electron costs 1.02 eV, so that its light would peak at 1.41 eV.", "With the Fermi level less than 0.44 eV above the valence-band top its energy is below zero, so it would form until it had pushed the Fermi level back.", "The remaining notes are on the crystal's structure and ground state.", "Only estimates put some other structures of this formula higher, so one may still be lower. They rest on stored DFT results in our DFT code's r²SCAN+rVV10, shifted by a fit to the scale of our DFT code's r²SCAN. Only the shift depends on structures that a learned potential relaxed."], "on_the_method": {"known_error": "Twenty donors' levels were 0.15 eV from measured ones on average, but the seven deeper than 0.1 eV were 0.4 off and the worst 1.4; formation energies were 0.5 eV off for Schottky and Frenkel pairs, nearly all in halides, and a like calculation of neutral oxygen vacancies was 0.8 eV off."}}, "run_times": {"this_property": ["Our DFT code, r²SCAN single point (48 atoms, 16 k-points): 24 s on 4 vCPUs (Intel Xeon).", "Our DFT code, HSE06 single point with band energies (48 atoms, 2×2×2 k-mesh, bands at 2 k-points): 3.5 min on 32 vCPUs (Intel Xeon).", "Our DFT code, r²SCAN single point with band energies (48 atoms, 16 k-points, bands at 4 k-points): 15 s on 16 vCPUs (Intel Xeon).", "Our DFT code, r²SCAN DFPT Γ-point phonons, permittivity and Born charges with their ground state (48 atoms, 16 k-points, further k-points of its own for the field's response): 2.5 min on 16 vCPUs (AMD EPYC).", "pydefect, finite-size charge corrections, 15 runs: 2 to 3 s each on 4 vCPUs (AMD EPYC), summing to 40 s.", "Its runs, timed or not, include those on the perfect crystal, and any on an element, but not those behind its hull of competing phases."]}}